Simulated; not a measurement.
{"fragment": "Rh(cyclo[C(CHCH3)CHCHCHCH])(cod)", "formula": "RhC15H20", "abbreviations": {"cod": "1,5-cyclooctadiene, C8H12"}, "face": "Rh(100)", "about": "Part of a network of reactions for the thermal atomic layer deposition of Rh on itself. The slab was cut from the crystal at rev-vdW-DF2's lattice (a = 3.811 Å), and is 7.6 Å thick, with its lowest 60% of atoms held. In rev-vdW-DF2 its surface energy is 14% above that of the lowest face that was tried, (111). In rev-vdW-DF2's tests of this slab with Cl, CO and an adatom, a finer k-mesh than the energies' moved an energy of adsorption by up to 0.01 eV (0.6%), a wider cell (where the site was the same) by 0.007 eV (0.4%), and more held layers by 0.02 eV (1.1%), where the percentages are of those energies' mean size.", "method": "Plane-wave PAW DFT. rev-vdW-DF2 made the structures and vibrations, from starts that learned potentials proposed, and r²SCAN+rVV10, optB88-vdW and RPBE are single points on those structures. optB88-vdW is close kin to rev-vdW-DF2, so their agreement shows little, and RPBE has no dispersion, so it binds large fragments too weakly. A star marks what is adsorbed. Each fragment is alone in its cell on a clean face, where a film that grows is crowded and rough. Energies are electronic, with no zero-point energy unless they say so. The slab is Rh125, with its lowest 75 atoms held, in a cell of 1.82 nm² by 27.5 Å, with a dipole correction. Its k-mesh is 2×2 shifted for structures and 3×3 shifted for energies, which are extrapolated from a Gaussian smearing of 0.2 eV. Each energy had a search for lower electronic states. rev-vdW-DF2's also tested for a magnet, and the other methods have spin only where it found one. Free molecules and solids were relaxed in rev-vdW-DF2 too, in cells and meshes of their own, and each method has one cutoff for them and the slab. Atoms count as bonded within 1.22 times the sum of their covalent radii plus 0.1 Å, and hollows of different stacking aren't told apart. Wavenumbers are with the slab held still, so by the reduced mass the stretch of a bond to one of its atoms is too low, by up to about half where that atom is much the lighter.", "search": "The learned potential PET-MAD relaxed 112 starts, which were made by docking it at random sites. It then tried 96 changes to the lowest. Another learned potential relaxed 144 more starts. DFT relaxed 5 of the proposed structures. Its state came from none of those searches' starts, but from a second search or a saddle's descent.", "known_errors": ["Against 9 binding energies of H, O and small molecules on Ru, Rh and Ir, derived from measurements, the mean absolute error was 0.33 eV (29% of the mean size) in rev-vdW-DF2, 0.49 (43%) in r²SCAN+rVV10, 0.33 (29%) in optB88-vdW and 0.29 (25%) in RPBE. In rev-vdW-DF2, all of them were too strong. RPBE's error is mostly that of NH₃ and two alkanes, which it binds too weakly or not at all. In rev-vdW-DF2, 7 differences between them of over 0.2 eV (0.61 on average) were 25% off, and 100% had the right sign. So rev-vdW-DF2 missed our pass mark (0.2 eV and 25%, with differences under 50% off and 85% right in sign). Trends between faces are barely tested. No measured case had a halogen, a precursor or a large ligand, or was on Mo or a compound.", "In all 26 whole reactions that were checked against tabulated enthalpies (of metal halides, carbonyls and RuO₄), all four methods put the way from the gaseous precursor to the film too far uphill, by a mean 1.6 to 1.9 eV a molecule (47% to 57% of the mean size). Their spread doesn't show this error, and how it's shared among the steps is unknown.", "A random 75 early fragments were searched again, about three times as hard and from another seed. In rev-vdW-DF2 that found a state over 0.1 eV lower (3% of a mean formation energy) in 6 of them, by at most 0.8 eV. The larger ones among them had had about 50 to 65 starts on PET-MAD, where later ones have 112."], "first_starts_that_became_something_else_on_PET-MAD": {"Rh(cyclo[CCH2CH2CHCHCH2CH2CH])(cyclo[C(CHCH3)CHCHCHCH])* + H*": 8, "RhH(cyclo[CCH2CH2CHCHCH2CH2CH])(cyclo[C(CHCH3)CHCHCHCH])*": 4, "Rh(cod)* + cyclo[C(CHCH3)CHCHCHCH]*": 3, "Rh(cyclo[C(CHCH3)CCHCHCH])(cod)* + H*": 3, "others": 8}, "formation_energy_eV": {"reaction": "Rh(solid) + 15 CH4(g) → Rh(cyclo[C(CHCH3)CHCHCHCH])(cod)* + 20 H2(g)", "rev-vdW-DF2": 11.51, "r²SCAN+rVV10": 12.69, "optB88-vdW": 11.59, "RPBE": 17.35, "range": "5.84 eV, 44% of their mean size (1.18 eV without RPBE)", "signs": "agree"}, "in_rev-vdW-DF2": {"bonded": "Rh to 4 Rh; C to 1 Rh (×6); H to 1 Rh", "bonds_to_the_slab_Å": {"Rh1–Rh(s)": [2.67, 2.69, 2.71, 2.71], "C8–Rh(s)": [2.21], "C9–Rh(s)": [2.3], "C11–Rh(s)": [2.23], "C13–Rh(s)": [2.1], "C15–Rh(s)": [2.14], "C29–Rh(s)": [2.14], "H30–Rh(s)": [1.89]}, "own_bonds_Å": {"Rh1–C6": 2.17, "C2–C6": 1.52, "C6–C8": 1.48, "C8–C9": 1.47, "C9–C11": 1.44, "C11–C13": 1.47, "C8–C15": 1.49, "C13–C15": 1.48, "Rh1–C17": 2.22, "Rh1–C19": 2.19, "C17–C19": 1.41, "C19–C21": 1.52, "C21–C24": 1.54, "Rh1–C27": 2.1, "C24–C27": 1.53, "C27–C29": 1.49, "C29–H30": 1.17, "C29–C31": 1.52, "C17–C34": 1.51, "C31–C34": 1.54}, "bader_charge_e": -0.2, "bader_charges_e": {"Rh1": 0.28, "C2": 0.01, "C6": -0.07, "C8": -0.07, "C9": -0.11, "C11": -0.09, "C13": -0.09, "C15": -0.1, "C17": -0.09, "C19": -0.07, "C21": 0.05, "C24": 0.05, "C27": -0.07, "C29": -0.13, "C31": 0.04, "C34": 0.03}, "work_function_eV": {"clean": 5.37, "with_it": 4.28}, "d_band_centre_of_the_bonded_atoms_when_clean_eV": -1.69, "largest_move_of_a_slab_atom_Å": 0.15, "wavenumbers_cm-1": "51 71 81 88 104 114 132 145 155 180 194 206 218 241 260 270 286 301 321 344 349 395 421 434 457 471 501 550 572 595 619 619 677 749 753 753 768 773 780 801 816 841 849 854 868 882 910 932 934 944 946 957 971 972 1007 1020 1023 1037 1044 1077 1123 1130 1144 1151 1170 1179 1198 1215 1227 1234 1246 1253 1281 1290 1299 1307 1314 1319 1324 1341 1346 1368 1373 1415 1417 1431 1449 1461 2142 2719 2727 2821 2871 2889 2900 2912 2915 2927 2956 2960 2975 2999 3017 3028 3033 3038 3082 3095", "poses_and_their_eV_above_it_on_the_structures_mesh": [["Rh to 4 Rh; C to 1 Rh (×6); H to 1 Rh", 0.0], ["Rh to 4 Rh; C to 1 Rh (×5)", 0.12], ["Rh to 4 Rh; C to 1 Rh (×7)", 0.22]], "structure_Å": "Rh1 0.00 0.00 1.96; C2 -0.50 2.92 3.06; H3 -0.76 3.37 2.07; H4 -1.43 2.54 3.49; H5 -0.16 3.75 3.71; C6 0.57 1.85 2.92; H7 0.88 1.51 3.92; C8 1.76 2.26 2.14; C9 3.01 1.48 2.14; H10 3.05 0.47 2.55; C11 4.13 2.38 2.11; H12 5.12 2.14 2.50; C13 3.63 3.75 2.02; H14 4.14 4.57 2.54; C15 2.15 3.69 2.00; H16 1.59 4.46 2.54; C17 0.43 -1.91 3.00; H18 1.43 -2.21 2.64; C19 0.40 -0.86 3.94; H20 1.36 -0.46 4.27; C21 -0.77 -0.68 4.89; H22 -0.45 -0.05 5.74; H23 -1.03 -1.66 5.32; C24 -1.99 -0.04 4.20; H25 -2.94 -0.48 4.58; H26 -2.04 1.02 4.49; C27 -1.97 -0.11 2.67; H28 -2.52 0.75 2.23; C29 -2.37 -1.38 2.01; H30 -3.53 -1.35 1.86; C31 -2.08 -2.64 2.82; H32 -2.52 -2.52 3.82; H33 -2.62 -3.50 2.37; C34 -0.59 -3.01 2.92; H35 -0.44 -3.68 3.79; H36 -0.32 -3.64 2.03; Rh(s) -1.32 1.36 0.02; Rh(s) -1.40 -1.36 0.10; Rh(s) 1.37 1.41 0.15; Rh(s) 1.36 -1.35 0.05; Rh(s) 4.10 1.37 0.12; Rh(s) 4.08 4.08 0.00; Rh(s) 1.42 4.08 0.03; Rh(s) -4.06 -1.34 0.04"}, "doubts": ["Some of these results are doubtful; see the notes after them."], "notes_on_the_results": {"doubts": ["It has a ring that lies on the slab, and holds its Rh by only one carbon, so it's well on the way to splitting.", "In DFT 2 of its 5 starts didn't stay whole, and the lowest of those became Rh(cod)* + cyclo[C(CHCH3)CHCHCHCH]*, so this minimum may be a high and short-lived one, whose energy is no guide to how strongly the face binds it."]}, "run_times": ["a search for a fragment's poses with the learned potential PET-MAD (161 atoms): 3,051 s on 16 vCPUs (Intel Xeon).", "relaxations with a learned potential, and not DFT (161 atoms): 45 s on one shared H100.", "rev-vdW-DF2 relaxation of a slab, 6 runs (125 to 161 atoms): 209 to 3,141 s each on 16 vCPUs (AMD EPYC, Intel Xeon).", "a run of the DFT code that needed more memory, 2 runs (125 to 161 atoms): 333 to 1,071 s each on 16 vCPUs (Intel Xeon).", "rev-vdW-DF2 single point on a slab, with a search for lower electronic states, 2 runs (125 to 161 atoms): 957 to 1,516 s each on 32 vCPUs (Intel Xeon).", "r²SCAN+rVV10 single point on a slab, with a search for lower electronic states, 2 runs (125 to 161 atoms): 551 to 638 s each on 16 vCPUs (AMD EPYC, Intel Xeon).", "optB88-vdW single point on a slab, with a search for lower electronic states, 2 runs (125 to 161 atoms): 224 to 671 s each on 16 vCPUs (AMD EPYC).", "RPBE single point on a slab, with a search for lower electronic states, 2 runs (125 to 161 atoms): 101 to 142 s each on 16 vCPUs (AMD EPYC).", "rev-vdW-DF2 single point on a slab, with a search for lower electronic states (125 atoms): 273 s on 16 vCPUs (Intel Xeon).", "rev-vdW-DF2 force constants of an adsorbate by finite differences in the DFT code, 6 runs (161 atoms): 1,654 to 3,269 s each on 16 vCPUs (AMD EPYC, Intel Xeon)."]}